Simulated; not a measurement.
{"property": "adsorption energy", "adsorbate": "H2Se", "adsorbate_name": "hydrogen selenide", "adsorbate_formula": "H2Se", "surface": "bare Ru(0001)", "series": ["Adsorption of the hydrides of Ge, As, Se and Br on bare Ru(0001), changing the element", "Adsorption of the hydrides of group 16 on bare Ru(0001), changing the element", "Adsorption of H2Se on the close-packed faces of bare metals, changing the metal", "Adsorption of H2Se on the metals, nitrides and oxides that meet in selective deposition, changing the surface", "Adsorption of H2Se on Ru(0001), changing how the surface is ended"], "definition": "The energy of the slab with one adsorbate, less those of the relaxed clean slab and the free adsorbate, so that a negative one means binding. It has no zero-point, thermal or spin–orbit term.", "method": "Plane-wave PAW DFT, with a dipole correction and Gaussian smearing of 0.2 eV, extrapolated to none. r²SCAN+rVV10 relaxed the slabs at a cutoff of 570 eV with a shifted 2×2 mesh, and their energies are single points with a shifted 3×3 mesh. rev-vdW-DF2, vdW-DF2 and RPBE each relaxed the lowest structure and its references again, with no search of its own (so a looser form may be lower in it) and with the slab scaled to its own lattice, at 510 eV (570 for vdW-DF2). The free adsorbate is in a box, at Γ with 0.01 eV of smearing. The DFT code's cutoffs are the middle of a smooth edge, and its single points have its search for lower electronic states. The slab's runs have no spin.", "slab": "The slab was cut from the bulk crystal, with 4 atomic layers. The lowest 2 are held at the bulk's places. Its cell has 64 Ru, and one adsorbate on one side, which is 0.99 per nm².", "search": "The learned potential PET-MAD with D3 and another learned potential proposed poses from 208 starts and 24 further moves. DFT took a few steps in 9 trials, and went on to relax 3. The search was for the whole molecule, and didn't look for its reactions, whose products may lie much lower. Starts were put in contact, so a barrier may lie between the gas and a structure here.", "known_errors": "Against 16 measured energies of NH₃ and small organic molecules on Cu, Ag, Au and Pt, r²SCAN+rVV10 failed our check. It missed them by 0.22 eV on average (31% of their mean), always binding too strongly, and changes between like cases by 0.22 eV (42%). The other methods' errors in the energies were 11% in rev-vdW-DF2, 34% in vdW-DF2 and 55% in RPBE (4 cases). None of those adsorbates had Se. Against the RPA on its own structures, on Cu, Ru, Mo and TiN, r²SCAN+rVV10 bound molecules more strongly by 0.42 eV on average (44%, in 38 cases), and atoms and radicals by 0.45 eV (12%, in 17). rev-vdW-DF2 did so by 21% and 13%. In 70 random cases, two searches that were at least as thorough as this one differed by over 0.05 eV in five (by up to 1.2 eV, or about 50%), and in a sixth only one of them found a minimum with the molecule whole. So a lower structure is missed in a few per cent or more. In 25 cases, 1.3 to 2 times the area moved the energy by 0.02 eV on average (1%), and 0.19 at most. On ten metallic faces two more held layers moved CO's and O's energies by 0.06 eV on average (2%), and by 0.13 at most.", "adsorption_energy_eV": {"r²SCAN+rVV10": -1.21, "rev-vdW-DF2": -1.1, "vdW-DF2": -0.71, "RPBE": -0.54}, "agreement": "The 4 functionals agree on the sign. They span 0.67 eV, or 55% of r²SCAN+rVV10's value.", "lower_product_from_another_start": {"about": "So in r²SCAN+rVV10 the whole adsorbate is at best metastable. The barrier to this wasn't calculated and may be high, and other products may lie lower.", "binding": "It is split into Se (bonded to the surface's Ru) and 2 × H (bonded to the surface's Ru). Within the adsorbate 2 Se–H bonds opened.", "energy_from_the_same_zero_eV": {"r²SCAN+rVV10": -4.48, "rev-vdW-DF2": -4.16, "vdW-DF2": -3.11, "RPBE": -3.42}}, "log10_of_the_desorption_rate_per_s": {"about": "Only an estimate, which takes the binding energy for the barrier. Its prefactor of 1e15 per second is assumed, and could be off by two or three powers of ten. Each 0.1 eV of error in the energy is about another, and r²SCAN+rVV10 mostly binds too strongly, so the true rate is probably higher, and may lie outside the range. A reaction may come first.", "150 °C": {"r²SCAN+rVV10": 1, "range_over_the_functionals": [1, 9]}, "300 °C": {"r²SCAN+rVV10": 4, "range_over_the_functionals": [4, 10]}}, "in_r²SCAN+rVV10": {"geometry": {"about": "A bond here is a distance within 0.4 Å of the sum of two covalent radii, or 0.3 Å with H.", "binding": "Its Se is bonded to 1 Ru of the surface.", "bonds_to_the_surface": {"adsorbate Se (which had bonds to 2 H) to surface Ru": {"ang": [2.49], "bond_index_ICOBI": [0.44]}}, "height_of_its_lowest_Se_over_the_outermost_Ru_ang": 2.54, "its_most_changed_bonds_free_and_adsorbed_ang": {"Se–H": [[1.463, 1.485], [1.463, 1.484]]}, "angles_free_and_adsorbed_deg": {"at its bonded Se": [[90.7], [90.1]]}, "largest_move_in_the_slab_but_for_H_ang": {"Ru": 0.05}, "shortest_distance_to_its_periodic_images_ang": 8.72}, "parts_of_the_energy_eV": {"straining_the_slab": 0.05, "straining_the_adsorbate": 0.01, "joining_the_two_in_those_shapes": -1.27}, "rVV10's_term_within_the_whole_eV": -0.27, "bader_charges_e": {"net_on_the_adsorbate's_atoms": 0.15, "at_its_closest_bonds_before_and_after": {"adsorbate Se (which had bonds to 2 H)": [0.15, 0.26], "surface Ru": [-0.06, -0.03]}}, "dipole_of_the_free_adsorbate_debye": 0.66, "work_function_clean_and_covered_eV": [5.15, 4.5], "d_band_centre_of_the_clean_site_from_the_fermi_level_eV": {"Ru": -1.59}, "vibrations": {"about": "Harmonic and unscaled. The slab is fixed but for atoms bonded to the adsorbate (unless 6.5 or more times as heavy as their partner), so some modes are partly the slab's. The zero-point change is with all of it fixed. The adsorbed list has only modes with over 12% of their kinetic energy on the adsorbate. Modes against the surface are rough, and those under 100 cm⁻¹ aren't listed.", "free_per_cm": [2440, 2426, 1061], "adsorbed_per_cm": [2251, 2248, 1007, 523, 486, 219, 111], "change_of_zero_point_energy_on_adsorption_eV": 0.05}, "other_relaxed_structures": [{"binding": "Its Se is bonded to 2 Ru of the surface.", "closest_bonds": ["adsorbate Se (which had bonds to 2 H) to surface Ru, 2.48 Å", "adsorbate Se (which had bonds to 2 H) to surface Ru, 2.48 Å"], "energy_from_the_same_zero_eV": -1.17}], "structure": {"about": "In Å, from the slab's nearest atom, with z along the outward normal.", "cell_ang": [[10.788, 0.0, 0.0], [-5.394, 9.343, 0.0], [0.0, 0.0, 23.0]], "adsorbate": ["Se -0.06 -0.03 2.49", "H 1.36 -0.23 2.88", "H 0.03 1.40 2.87"], "nearest_atoms_of_the_slab": ["Ru 0.00 0.00 0.00", "Ru 2.71 0.00 -0.06", "Ru 1.36 2.35 -0.06", "Ru -1.38 2.35 -0.06", "Ru 1.35 -2.37 -0.06", "Ru -2.73 0.00 -0.06", "Ru -1.37 -2.37 -0.06", "Ru -0.01 4.66 -0.05", "Ru 4.03 -2.33 -0.05", "Ru 4.03 2.33 -0.05"]}}, "as_the_other_functionals_relaxed_it": {"rev-vdW-DF2": {"lattice_longer_by_percent": 0.5, "bond_from_its_Se_to_Ru_ang": 2.51}, "vdW-DF2": {"lattice_longer_by_percent": 3.6, "bond_from_its_Se_to_Ru_ang": 2.65}, "RPBE": {"lattice_longer_by_percent": 1.4, "bond_from_its_Se_to_Ru_ang": 2.55}}, "orbital_levels_from_the_vacuum_eV": {"about": "An empty level within 1.2 eV of the vacuum is left out.", "r²SCAN+rVV10": {"free_adsorbate": {"highest_filled": -6.19}}}, "runs_below": "They are those on the slab with its adsorbate, and any that ran out of memory. The references' had like inputs, and are left out with their warnings. The first steps were stopped after six on purpose, which the DFT code can call a failure.", "run_times": ["relaxations with a learned potential, and not DFT (67 atoms): 19 s on one shared H100.", "search for poses with the learned potential PET-MAD-S 1.6.0 and D3 (67 atoms): 300 s on 16 vCPUs (Intel Xeon).", "r²SCAN+rVV10 first steps from several poses in the DFT code, 3 runs (67 atoms): 264 to 431 s each on 8 vCPUs (AMD EPYC).", "r²SCAN+rVV10 relaxation, 2 runs (67 atoms): 55 to 155 s each on 8 vCPUs (AMD EPYC).", "r²SCAN+rVV10 forces at displaced structures, for vibrations, in the DFT code (67 atoms): 1,033 s on 8 vCPUs (AMD EPYC).", "r²SCAN+rVV10 single point, 3 runs (67 atoms): 249 to 453 s each on 8 vCPUs (AMD EPYC).", "rev-vdW-DF2 relaxation, 2 runs (67 atoms): 118 to 127 s each on 8 vCPUs (AMD EPYC).", "rev-vdW-DF2 single point, 2 runs (67 atoms): 81 to 95 s each on 8 vCPUs (AMD EPYC).", "vdW-DF2 relaxation, 2 runs (67 atoms): 112 to 134 s each on 8 vCPUs (AMD EPYC).", "vdW-DF2 single point, 2 runs (67 atoms): 106 to 126 s each on 8 vCPUs (AMD EPYC).", "RPBE relaxation, 2 runs (67 atoms): 58 to 82 s each on 8 vCPUs (AMD EPYC).", "RPBE single point, 2 runs (67 atoms): 73 to 104 s each on 8 vCPUs (AMD EPYC)."]}